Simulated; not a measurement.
{"formula": "C7H7NO5U", "space_group": "P-1", "property": "band gap", "method": {"name": "HSE06, without phonons or spin–orbit coupling, but for the values that name the coupling", "program": "dft"}, "notes": ["The change that spin–orbit coupling makes to the gap is from HSE06 made self-consistent with it.", "Coordinates of k are in the reciprocal axes of the conventional cell."], "structure": {"cell": {"a": 6.4, "b": 8.098, "c": 8.912, "alpha": 90.05, "beta": 96.66, "gamma": 110.37}, "sites": [["N", "2i", 0.0812, 0.4836, 0.2468], ["H", "2i", 0.0506, 0.289, 0.9159], ["H", "2i", 0.092, 0.0725, 0.2552], ["H", "2i", 0.208, 0.0838, 0.5256], ["H", "2i", 0.2851, 0.9898, 0.8982], ["H", "2i", 0.3117, 0.3789, 0.348], ["H", "2i", 0.3345, 0.4311, 0.9579], ["H", "2i", 0.4111, 0.7377, 0.9612], ["U", "2i", 0.3172, 0.7866, 0.3849], ["C", "2i", 0.0258, 0.1763, 0.2284], ["C", "2i", 0.1169, 0.5484, 0.8389], ["C", "2i", 0.1505, 0.3478, 0.2794], ["C", "2i", 0.1809, 0.8573, 0.8576], ["C", "2i", 0.188, 0.3937, 0.873], ["C", "2i", 0.2388, 0.3181, 0.7316], ["C", "2i", 0.2528, 0.7175, 0.8921], ["O", "2i", 0.0817, 0.2538, 0.6252], ["O", "2i", 0.3053, 0.9034, 0.216], ["O", "2i", 0.3173, 0.0252, 0.5292], ["O", "2i", 0.3217, 0.6555, 0.5449], ["O", "2i", 0.4358, 0.3212, 0.7294]], "relaxed_in": "r²SCAN+rVV10", "starting_structure": "a measured one from the Crystallography Open Database"}, "values": {"band_gap_eV": 3.84, "gap_type": "indirect, but nearly direct", "valence_top_at": "Γ", "conduction_bottom_at": "zone-boundary point k = (0.5, 0, 0)", "least_direct_gap_eV": 3.86, "least_direct_gap_at": "Γ", "band_gap_with_spin_orbit_eV": 3.57, "gap_type_with_spin_orbit": "direct, or nearly so", "least_direct_gap_with_spin_orbit_eV": 3.57}, "ground_state": {"method": "r²SCAN+rVV10", "program": "dft", "energy_above_hull_meV_per_atom": 173, "band_gap_eV": 2.31, "band_gap_with_spin_orbit_eV": 2.0, "magnetic_order": "none"}, "notes_on_the_results": {"notes": ["A uranyl group also absorbs light from about 2.5 eV (Skrodzki et al., 2018, Sci. Rep. 8, 11629), by an excitation within the group, which a band gap leaves out."]}, "run_times": {"this_property": ["HSE06 single point with band energies (42 atoms, 24 k-points, bands at 4 k-points): 2.5 min on 32 vCPUs (AMD EPYC).", "HSE06 single point with band energies (42 atoms, 12 k-points, bands at 1 k-point): 2.2 min on 16 vCPUs (AMD EPYC).", "HSE06+SOC single point with band energies (42 atoms, 12 k-points, bands at 1 k-point): 11 min on 32 vCPUs (AMD EPYC).", "Together these used 7.9 vCPU-hours."]}}